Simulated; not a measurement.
{"formula": "AuNbS2", "space_group": "P6_3/mmc", "property": "Bader charges", "method": {"name": "r²SCAN, with Bader's analysis of the density", "program": "our DFT code", "known_error": "In our tests on over 100 crystals, our DFT code's and VASP's mean charges of an element differed by 0.01 e in the median, and by about 0.3 e at most, in perchlorates, where our DFT code's match a calculation with all the electrons."}, "notes": ["A Bader charge is not an oxidation state: in a salt it's usually smaller, and in an alloy it also counts how the atoms share the space.", "Our own script averages the atoms' charges, and gives any maximum of the density on a bond between two like atoms of a non-metal or metalloid to those atoms.", "Electrons between the atoms, as in an electride, count as an atom's unless the density has a maximum there.", "The values leave out spin–orbit coupling."], "caution": "The crystal's structure or ground state is in some doubt; see the notes after the results.", "values": {"mean_charges_e": {"Au": 0.17, "Nb": 1.53, "S": -0.85}, "mean_basin_volumes_Å3": {"Au": 23.4, "Nb": 13.2, "S": 19.3}}, "structure": {"cell": {"a": 3.353, "c": 15.433}, "sites": [["Au", "2a", 0, 0, 0], ["Nb", "2c", "1/3", "2/3", 0.25], ["S", "4e", 0, 0, 0.1503]], "relaxed_in": "r²SCAN", "starting_structure": "a calculated one from the Open Quantum Materials Database"}, "ground_state": {"method": "r²SCAN", "program": "our DFT code", "energy_above_hull_meV_per_atom": 0, "magnetic_order": "none"}, "notes_on_the_results": {"notes": ["The remaining notes are on the crystal's structure and ground state.", "The ground state's bands, in r²SCAN, touch or overlap only slightly, and that functional can close a real gap."]}, "run_times": {"this_property": ["Our DFT code, r²SCAN single point with Bader charges (8 atoms, 900 k-points): 17 s on 4 vCPUs (AMD EPYC)."]}}